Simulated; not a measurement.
{"material": "amorphous SiO₂/largely crystalline HfO₂ with an oxide layer of Yb", "family": "dipole layers between amorphous silica and largely crystalline hafnia", "design": {"dopant": "Yb", "codopant": null, "share": 50}, "added_cations_1e14_per_cm2": {"Yb": 7.26}, "method": "Learned potentials made this structure. NEP89 quenched the two films, and PET-MAD relaxed them, and then, with every mass set to 25 u, melted the middle of the stack at 5000 K, held it at 3200 K for 4.5 ps, cooled it to 1400 K in 9 ps and then to 100 K, and relaxed it. r²SCAN in VASP at 420 eV (PAW, Γ point, dipole correction) then relaxed it for up to 12 steps, towards 0.12 eV/Å. Atoms tagged 0 stayed where the potentials put them, and those tagged 2 moved as one body. A threshold shift is the vacuum step of a blank, which is the same stack with a layer of HfO₂, less this stack's. The learned potential is poor for open 4f shells, so it melted Lu in place of Yb, and only the DFT relaxation tells the two apart. There Yb is trivalent, with its 4f electrons held in the core, so their levels are left out of the gap. Our DFT code has no PAW file of Eu, Gd or Yb with 4f in the core, so VASP calculated these cells. The undoped ones are our DFT code's.", "check_against_measurements": "This method missed its check: for six elements, differences between mean shifts were 0.32 V off, where 0.25 was allowed and predicting no change gives 0.44. That supports a large change's direction, and not its size. The other quantities are unchecked. No measured shift was compared for Yb.", "limits": "There is no silicon channel, gate metal or fixed charge, and the layer was put at the interface by hand. The potentials have no explicit long-range electrostatics. PET-MAD's energies favour large dipoles more than r²SCAN's do, so it probably exaggerates differences between layers. The slab's free faces can set its gap. The melt's height is fixed by an assumed volume for each oxide, which the added thickness mostly repeats.", "note": "This is one small glass. Its step scatters from glass to glass by 0.6 to 1.2 V, depending on the layer, so only the mean of many is a prediction. A state's shares are of its weight inside VASP's PAW spheres, and another division would give other shares.", "zero_of_the_shifts": "The blank only adds HfO₂ to HfO₂, which should shift nothing, yet its vacuum step lies 0.26 ± 0.05 V from that of the stack with no layer, for an unknown cause. So the zero of these shifts is unsure by about that much, and those from the blank were mostly more negative than the measured ones.", "threshold_shift_of_all_cells_V": {"mean": -0.272, "standard_error": 0.088, "cells": 127, "mean_from_the_stack_with_no_layer": -0.004}, "r2SCAN": {"vacuum_step_hafnia_less_silica_eV": -0.126, "slab_gap_eV": 3.915, "highest_filled_state_shares": {"O": 0.94, "Si": 0.0, "Hf": 0.06, "Yb": 0.0}, "lowest_empty_state_shares": {"O": 0.21, "Si": 0.01, "Hf": 0.58, "Yb": 0.2}, "threshold_shift_V": -1.802, "largest_force_left_eV_per_angstrom": 0.106, "dopants": {"Yb": {"effective_coordination_number": 4.93, "oxygen_bond_angstrom": 2.191, "share_of_its_oxygens_on_Si": 0.55, "share_of_its_oxygens_on_Hf": 0.52}}, "Si_O_Si_bridges": 39, "oxygens_on_one_Si": 18, "O_O_bonds": 0}, "structure_from_the_learned_potentials": {"cell_angstrom": [10.5, 10.5, 29.0], "elements": "O O O O Si O O Si Si Si O O Si O O O O Si Si O O O O O Si Si O Si O O O O O Si Si Si O Si Si Si Si O O O O O O Si O O O O O O O O O O Si Si Si O O Si O O Si O O O Si O O O O O Hf O O Hf O O O O Hf O O O O O O O Hf O Hf O Hf O O Hf O O Hf Hf Hf Hf O Hf Hf O O Hf O O Hf O O O O O O Hf Hf O Hf O O O O O Hf Hf Hf O O Hf O Hf O O Hf O O O O O O Yb Yb Yb Yb O Yb O Yb O Yb O O O O O Yb O", "tags": "10110100000110001001000101100101011111111000110110010101111011101001000121111222212212211111221112221112111221121212212121112112121222221221122211111111111111111111", "positions_angstrom": [[8.532, 6.388, 14.701], [8.428, 9.501, 7.478], [1.195, 2.678, 9.684], [3.105, 6.806, 17.097], [6.46, 1.243, 6.001], [7.58, 8.47, 9.799], [7.334, 5.438, 5.718], [0.918, 10.482, 6.516], [5.293, 10.36, 8.246], [8.407, 6.592, 6.177], [3.147, 2.494, 6.084], [7.937, 3.757, 10.168], [7.254, 7.763, 11.25], [2.041, 4.934, 6.055], [6.105, 4.55, 7.968], [6.341, 0.931, 7.594], [5.168, 0.181, 9.832], [0.314, 2.493, 8.328], [7.405, 8.448, 8.173], [2.962, 7.827, 9.291], [0.814, 1.424, 7.238], [8.409, 8.034, 5.346], [5.873, 8.886, 7.785], [4.492, 5.468, 9.955], [0.693, 5.272, 6.922], [2.016, 10.281, 11.621], [8.413, 7.901, 12.41], [3.574, 0.929, 6.13], [9.287, 2.164, 8.721], [5.216, 2.855, 9.897], [3.861, 0.274, 7.605], [0.901, 9.594, 12.511], [2.281, 0.068, 5.618], [1.577, 8.798, 9.117], [2.102, 7.298, 15.934], [8.401, 5.029, 11.064], [5.222, 2.863, 18.108], [0.558, 6.298, 9.702], [8.568, 2.276, 10.159], [1.3, 2.505, 16.072], [9.392, 7.379, 13.623], [7.872, 6.982, 7.669], [10.147, 10.115, 5.567], [5.003, 0.852, 5.331], [0.532, 3.678, 15.18], [8.401, 4.431, 12.564], [0.218, 3.897, 7.587], [5.742, 1.473, 10.644], [5.336, 1.759, 12.165], [9.927, 5.966, 6.151], [1.153, 6.205, 8.15], [3.453, 7.001, 11.868], [7.592, 0.254, 5.341], [1.907, 1.436, 11.88], [3.555, 4.084, 8.095], [7.36, 1.283, 10.486], [0.67, 6.448, 16.017], [1.864, 1.444, 14.946], [0.861, 2.54, 11.262], [6.264, 4.364, 6.336], [3.318, 6.564, 10.311], [0.409, 7.906, 9.833], [9.749, 2.021, 11.322], [4.898, 4.13, 9.009], [1.861, 10.102, 10.025], [6.743, 2.852, 5.887], [3.355, 4.049, 6.469], [9.767, 5.545, 10.281], [0.94, 9.397, 7.72], [4.732, 4.597, 5.781], [8.635, 9.6, 5.869], [7.231, 6.143, 10.946], [4.793, 9.689, 21.853], [6.416, 0.41, 19.379], [1.138, 6.817, 19.024], [8.015, 2.55, 17.896], [9.948, 6.074, 19.467], [7.562, 0.943, 23.613], [2.264, 9.687, 21.647], [1.022, 2.689, 23.235], [7.562, 7.945, 23.625], [8.955, 4.307, 20.063], [7.562, 4.438, 23.619], [5.119, 4.443, 23.661], [3.08, 2.654, 18.982], [5.118, 7.937, 23.664], [4.797, 2.691, 21.848], [9.634, 8.618, 14.697], [3.836, 0.998, 19.951], [6.438, 8.46, 19.326], [10.453, 4.457, 18.122], [1.448, 8.824, 16.165], [6.267, 2.69, 23.242], [10.04, 9.689, 21.856], [8.698, 1.193, 16.329], [3.232, 4.426, 19.846], [8.078, 9.737, 19.505], [5.12, 0.942, 23.664], [7.513, 6.198, 21.664], [6.266, 9.689, 23.245], [6.717, 5.146, 16.577], [3.717, 8.04, 19.979], [6.722, 6.749, 18.362], [1.017, 6.19, 23.238], [9.974, 2.71, 19.048], [4.714, 9.732, 19.437], [1.24, 2.099, 19.356], [3.679, 7.94, 22.133], [6.261, 6.19, 23.245], [5.263, 2.939, 14.742], [6.36, 7.849, 16.76], [8.926, 7.941, 22.146], [8.279, 3.144, 15.419], [7.512, 9.691, 21.66], [6.301, 3.133, 16.426], [4.796, 6.192, 21.845], [10.374, 4.443, 23.666], [6.005, 8.43, 14.433], [2.315, 7.943, 23.611], [4.358, 9.795, 17.541], [10.042, 6.193, 21.852], [3.15, 6.352, 19.07], [5.534, 9.739, 15.993], [4.201, 10.149, 14.607], [3.682, 4.441, 22.13], [2.839, 7.26, 14.448], [8.885, 1.081, 19.987], [2.269, 2.692, 21.647], [9.578, 0.963, 14.557], [2.315, 4.437, 23.604], [4.394, 8.377, 13.167], [3.684, 0.94, 22.13], [8.93, 4.442, 22.145], [10.375, 0.941, 23.664], [10.044, 2.693, 21.852], [1.02, 9.687, 23.237], [8.826, 6.519, 17.768], [8.932, 0.941, 22.142], [2.315, 0.938, 23.601], [5.422, 5.918, 13.747], [6.586, 6.595, 15.114], [2.266, 6.196, 21.651], [10.373, 7.938, 23.669], [7.517, 2.696, 21.658], [2.51, 2.918, 17.044], [5.84, 8.298, 11.776], [6.678, 0.892, 16.097], [2.021, 5.556, 12.954], [9.585, 2.989, 13.619], [0.751, 10.094, 14.487], [9.976, 8.159, 16.771], [1.867, 5.743, 10.54], [9.577, 4.925, 16.28], [0.161, 6.568, 13.124], [5.403, 4.036, 12.905], [3.408, 3.838, 12.987], [6.718, 2.421, 19.618], [9.015, 7.924, 19.956], [0.767, 3.747, 12.296], [0.034, 1.888, 17.007], [5.145, 5.87, 18.819], [8.844, 9.915, 17.545], [3.701, 1.608, 13.657], [3.475, 9.965, 12.223]]}, "structure_after_r2SCAN": {"cell_angstrom": [10.5, 10.5, 29.0], "elements": "O O O O Si O O Si Si Si O O Si O O O O Si Si O O O O O Si Si O Si O O O O O Si Si Si O Si Si Si Si O O O O O O Si O O O O O O O O O O Si Si Si O O Si O O Si O O O Si O O O O O Hf O O Hf O O O O Hf O O O O O O O Hf O Hf O Hf O O Hf O O Hf Hf Hf Hf O Hf Hf O O Hf O O Hf O O O O O O Hf Hf O Hf O O O O O Hf Hf Hf O O Hf O Hf O O Hf O O O O O O Yb Yb Yb Yb O Yb O Yb O Yb O O O O O Yb O", "tags": "10110100000110001001000101100101011111111000110110010101111011101001000121111222212212211111221112221112111221121212212121112112121222221221122211111111111111111111", "positions_angstrom": [[8.681, 6.59, 14.567], [8.428, 9.501, 7.478], [1.241, 2.7, 9.64], [3.341, 7.049, 16.918], [6.46, 1.243, 6.001], [7.665, 8.538, 9.765], [7.334, 5.438, 5.718], [0.918, 10.482, 6.516], [5.293, 10.36, 8.246], [8.407, 6.592, 6.177], [3.147, 2.494, 6.084], [7.966, 3.813, 10.129], [7.342, 7.862, 11.215], [2.041, 4.934, 6.055], [6.105, 4.55, 7.968], [6.341, 0.931, 7.594], [5.21, 0.203, 9.828], [0.314, 2.493, 8.328], [7.405, 8.448, 8.173], [3.009, 7.863, 9.252], [0.814, 1.424, 7.238], [8.409, 8.034, 5.346], [5.873, 8.886, 7.785], [4.534, 5.479, 9.941], [0.693, 5.272, 6.922], [2.129, 10.383, 11.55], [8.515, 8.069, 12.338], [3.574, 0.929, 6.13], [9.287, 2.164, 8.721], [5.242, 2.849, 9.857], [3.861, 0.274, 7.605], [0.995, 9.738, 12.449], [2.281, 0.068, 5.618], [1.624, 8.842, 9.108], [2.291, 7.545, 15.801], [8.436, 5.093, 11.013], [5.404, 3.194, 17.927], [0.611, 6.341, 9.71], [8.6, 2.325, 10.167], [1.467, 2.822, 15.939], [9.555, 7.588, 13.525], [7.872, 6.982, 7.669], [10.147, 10.115, 5.567], [5.003, 0.852, 5.331], [0.725, 3.985, 15.005], [8.368, 4.493, 12.514], [0.218, 3.897, 7.587], [5.783, 1.498, 10.642], [5.403, 1.864, 12.146], [9.927, 5.966, 6.151], [1.153, 6.205, 8.15], [3.558, 7.056, 11.822], [7.592, 0.254, 5.341], [2.016, 1.538, 11.829], [3.555, 4.084, 8.095], [7.404, 1.328, 10.504], [0.859, 6.715, 15.868], [1.981, 1.704, 14.85], [0.943, 2.62, 11.224], [6.264, 4.364, 6.336], [3.38, 6.609, 10.286], [0.474, 7.947, 9.844], [9.812, 2.133, 11.312], [4.898, 4.13, 9.009], [1.924, 10.177, 9.958], [6.743, 2.852, 5.887], [3.355, 4.049, 6.469], [9.816, 5.582, 10.265], [0.94, 9.397, 7.72], [4.732, 4.597, 5.781], [8.635, 9.6, 5.869], [7.297, 6.234, 10.92], [5.111, 10.04, 21.606], [6.681, 0.727, 19.14], [1.367, 7.197, 18.756], [8.193, 2.877, 17.764], [10.219, 6.399, 19.266], [7.88, 1.294, 23.365], [2.582, 10.038, 21.399], [1.34, 3.041, 22.988], [7.88, 8.296, 23.377], [9.238, 4.662, 19.862], [7.88, 4.789, 23.372], [5.437, 4.794, 23.414], [3.298, 2.988, 18.803], [5.436, 8.288, 23.416], [5.115, 3.043, 21.6], [9.835, 8.809, 14.606], [4.142, 1.358, 19.73], [6.692, 8.788, 19.172], [10.715, 4.779, 17.95], [1.671, 9.082, 16.044], [6.585, 3.041, 22.994], [10.358, 10.04, 21.608], [8.857, 1.484, 16.246], [3.476, 4.77, 19.63], [8.327, 10.068, 19.312], [5.438, 1.293, 23.416], [7.831, 6.549, 21.416], [6.584, 10.04, 22.997], [6.905, 5.442, 16.44], [3.981, 8.38, 19.761], [6.971, 7.095, 18.207], [1.335, 6.541, 22.99], [10.206, 3.04, 18.892], [4.978, 10.059, 19.227], [1.472, 2.419, 19.154], [3.997, 8.291, 21.885], [6.579, 6.542, 22.997], [5.461, 3.219, 14.622], [6.637, 8.178, 16.595], [9.244, 8.292, 21.899], [8.466, 3.429, 15.306], [7.83, 10.042, 21.412], [6.505, 3.447, 16.28], [5.114, 6.543, 21.597], [10.692, 4.795, 23.419], [6.104, 8.659, 14.296], [2.633, 8.294, 23.363], [4.599, 10.076, 17.354], [10.36, 6.544, 21.604], [3.385, 6.688, 18.895], [5.735, 10.03, 15.794], [4.342, 10.435, 14.49], [4.0, 4.792, 21.882], [2.983, 7.474, 14.307], [9.175, 1.383, 19.768], [2.587, 3.043, 21.399], [9.725, 1.192, 14.49], [2.633, 4.788, 23.356], [4.498, 8.494, 13.068], [4.002, 1.291, 21.883], [9.248, 4.793, 21.897], [10.693, 1.292, 23.417], [10.362, 3.045, 21.605], [1.338, 10.038, 22.989], [9.048, 6.801, 17.604], [9.25, 1.292, 21.894], [2.633, 1.289, 23.353], [5.576, 6.164, 13.651], [6.76, 6.865, 14.994], [2.584, 6.547, 21.404], [10.691, 8.289, 23.421], [7.835, 3.047, 21.41], [2.709, 3.241, 16.869], [5.913, 8.38, 11.675], [6.867, 1.188, 15.952], [2.113, 5.655, 12.941], [9.701, 3.166, 13.549], [0.904, 10.328, 14.394], [10.229, 8.444, 16.729], [1.933, 5.794, 10.525], [9.764, 5.213, 16.135], [0.273, 6.726, 12.976], [5.581, 4.305, 12.778], [3.565, 4.033, 12.902], [6.855, 2.727, 19.451], [9.302, 8.274, 19.713], [0.871, 3.862, 12.214], [0.193, 2.24, 16.87], [5.373, 6.251, 18.633], [9.083, 10.224, 17.36], [3.855, 1.921, 13.67], [3.581, 9.995, 12.084]]}, "run_times": ["melt and quench of 2 cells with the learned potential PET-MAD, 64 runs (164 atoms): 2,050 to 5,884 s each on 4 vCPUs (AMD EPYC, Intel Xeon).", "r²SCAN relaxation in VASP, 128 runs (164 atoms): 921 to 14,231 s each on 16 vCPUs (AMD EPYC, Intel Xeon).", "HSE06 single point in VASP, 4 runs (164 atoms): 1,206 to 1,840 s each on 16 vCPUs (AMD EPYC)."]}